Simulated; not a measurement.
{"material": "amorphous SiO₂/largely crystalline HfO₂ with an oxide layer of 50% Ce and 50% Gd, at 10.9×10¹⁴ cations/cm²", "family": "thinner and thicker dipole layers between amorphous silica and largely crystalline hafnia", "design": {"dopant": "Ce", "codopant": "Gd", "share": 50, "cations": 12}, "added_cations_1e14_per_cm2": {"Ce": 5.44, "Gd": 5.44}, "method": "Learned potentials made this structure. NEP89 quenched the two films, and PET-MAD relaxed them, and then, with every mass set to 25 u, melted the middle of the stack at 5000 K, held it at 3200 K for 4.5 ps, cooled it to 1400 K in 9 ps and then to 100 K, and relaxed it. r²SCAN in VASP at 420 eV (PAW, Γ point, dipole correction) then relaxed it for up to 12 steps, towards 0.12 eV/Å. Atoms tagged 0 stayed where the potentials put them, and those tagged 2 moved as one body. A threshold shift is the vacuum step of a blank, which is the same stack with a layer of HfO₂, less this stack's. The learned potential is poor for open 4f shells, so it melted Y in place of Gd, and only the DFT relaxation tells the two apart. There Gd is trivalent, with its 4f electrons held in the core, so their levels are left out of the gap. Our DFT code has no PAW file of Eu, Gd or Yb with 4f in the core, so VASP calculated these cells. The undoped ones are our DFT code's. The blank's layer has as many cations as this one. What HSE06 adds to the blank is taken from a blank with eight. No cell was tested for whether bonds still join the silica to the hafnia.", "check_against_measurements": "At this dose the method failed its check. With La, Al and Y, mean shifts from the blank were 0.37 V off, where predicting no shift gives 0.29, though the three came out in the measured order. From the stack with no layer, which wasn't the check's zero, they were 0.20 V off. The measured values were interpolated or scaled from other doses, and the other elements and quantities are unchecked at this one. No measured shift was compared for Ce. Measured with Gd alone, in other stacks: about −0.35 V from a cap of unknown dose, though +0.11 V without the gate's silicon overlayer (Caraveo-Frescas et al., Applied Physics Letters, 2012).", "limits": "There is no silicon channel, gate metal or fixed charge, and the layer was put at the interface by hand. The potentials have no explicit long-range electrostatics. PET-MAD's energies favour large dipoles more than r²SCAN's do, so it probably exaggerates differences between layers. The slab's free faces can set its gap. The melt's height is fixed by an assumed volume for each oxide, which the added thickness mostly repeats.", "note": "This is one small glass. Its step scatters from glass to glass by 0.6 to 1.2 V, depending on the layer, so only the mean of many is a prediction. A state's shares are of its weight inside VASP's PAW spheres, and another division would give other shares.", "zero_of_the_shifts": "The blank only adds HfO₂ to HfO₂, which should shift nothing, yet its vacuum step lies 0.41 ± 0.05 V from that of the stack with no layer, for an unknown cause. So the zero of these shifts is unsure by about that much, and those from the blank were mostly more negative than the measured ones.", "threshold_shift_of_all_cells_V": {"mean": -0.702, "standard_error": 0.07, "cells": 125, "mean_from_the_stack_with_no_layer": -0.285}, "r2SCAN": {"vacuum_step_hafnia_less_silica_eV": -0.312, "slab_gap_eV": 1.253, "highest_filled_state_shares": {"O": 0.95, "Si": 0.0, "Hf": 0.05, "Ce": 0.0, "Gd": 0.0}, "lowest_empty_state_shares": {"O": 0.01, "Si": 0.0, "Hf": 0.0, "Ce": 0.99, "Gd": 0.0}, "threshold_shift_V": -0.7, "largest_force_left_eV_per_angstrom": 0.281, "dopants": {"Ce": {"effective_coordination_number": 4.4, "oxygen_bond_angstrom": 2.2, "share_of_its_oxygens_on_Si": 0.16, "share_of_its_oxygens_on_Hf": 0.37}, "Gd": {"effective_coordination_number": 5.56, "oxygen_bond_angstrom": 2.302, "share_of_its_oxygens_on_Si": 0.6, "share_of_its_oxygens_on_Hf": 0.24}}, "Si_O_Si_bridges": 40, "oxygens_on_one_Si": 16, "O_O_bonds": 0}, "structure_from_the_learned_potentials": {"cell_angstrom": [10.5, 10.5, 31.0], "elements": "O O Si O O O O O O Si Si O Si Si Si O O O Si O O O Si O O O Si Si O O Si O O O Si O Si O O Si O O O O O Si O Si O Si Si O O Si Si Si O O O O O Si O O O O Si Si O O O O Hf O O Hf Hf O O Hf O O O Hf O O O O O O O O O Hf O O O Hf Hf O O Hf O Hf O O Hf O Hf O Hf O O O Hf O Hf Hf O O O O O Hf Hf O Hf Hf Hf Hf O O O O O O Hf O O O O Hf O O O O Ce O O O O Gd O Ce O Ce Gd Ce O O O O O O Gd O O O Ce O Gd Gd O O Gd Ce O", "tags": "011110111000001011111011111000010110111000100010011000110110111011010101211221211111222112112222112221111222212121111222221121121111112211222222111111111111111111111111111111111", "positions_angstrom": [[4.499, 5.243, 8.186], [1.993, 2.555, 9.898], [2.936, 3.126, 14.139], [4.34, 6.779, 13.37], [4.534, 9.23, 12.28], [5.368, 9.921, 8.015], [7.727, 4.828, 11.133], [9.044, 9.038, 12.8], [9.466, 3.316, 12.589], [0.792, 3.009, 8.836], [7.914, 2.068, 6.562], [8.447, 5.785, 8.695], [2.76, 0.124, 5.821], [0.438, 2.083, 6.051], [7.546, 6.041, 10.078], [2.792, 8.955, 5.408], [7.491, 10.16, 16.003], [0.748, 6.548, 10.354], [2.87, 6.23, 13.825], [8.323, 7.272, 10.902], [2.158, 8.482, 11.552], [0.823, 3.657, 5.667], [5.147, 8.192, 13.385], [5.998, 1.164, 10.011], [6.659, 7.838, 12.928], [8.368, 1.444, 10.983], [1.974, 1.931, 11.426], [3.788, 9.513, 8.209], [1.086, 4.467, 8.117], [6.609, 2.054, 5.557], [2.963, 7.455, 6.239], [6.038, 6.495, 9.791], [4.731, 3.863, 5.931], [1.979, 2.505, 15.25], [4.673, 5.564, 9.78], [4.02, 1.155, 5.403], [0.224, 9.798, 17.517], [9.895, 6.135, 13.622], [5.025, 8.932, 14.823], [8.201, 5.135, 7.238], [9.337, 1.757, 5.808], [6.716, 5.608, 6.669], [0.446, 1.387, 11.63], [8.079, 3.522, 7.266], [2.84, 0.066, 7.441], [6.01, 0.874, 8.431], [4.842, 4.358, 10.816], [5.057, 2.26, 6.089], [9.622, 5.495, 6.468], [9.661, 2.293, 11.293], [6.953, 0.694, 11.246], [3.342, 8.028, 7.716], [1.396, 0.926, 5.361], [5.08, 5.308, 6.656], [3.291, 9.619, 11.337], [7.836, 8.455, 11.97], [7.493, 1.018, 7.752], [2.898, 0.64, 11.697], [1.728, 9.566, 18.153], [1.676, 6.366, 6.256], [3.453, 6.55, 10.222], [8.854, 3.069, 14.198], [10.044, 3.19, 9.941], [4.261, 6.503, 5.858], [3.598, 9.62, 9.78], [9.639, 3.937, 15.33], [0.707, 5.04, 6.605], [2.138, 6.928, 11.048], [0.707, 1.94, 7.633], [2.329, 3.014, 12.582], [5.08, 1.998, 7.702], [7.14, 9.613, 11.069], [9.059, 4.673, 24.1], [5.611, 2.248, 21.819], [3.921, 0.426, 16.327], [3.808, 2.086, 25.205], [7.308, 2.087, 25.207], [3.873, 2.623, 20.115], [5.557, 6.035, 25.58], [1.958, 8.959, 20.238], [2.162, 10.188, 21.887], [7.438, 10.346, 19.885], [9.052, 7.449, 21.745], [9.09, 8.915, 20.294], [0.304, 8.809, 23.824], [9.06, 3.23, 25.629], [3.807, 8.808, 23.821], [2.053, 2.214, 21.723], [7.203, 2.415, 19.869], [3.812, 6.087, 23.622], [1.108, 5.254, 16.868], [7.325, 4.97, 19.905], [7.302, 8.807, 23.822], [9.052, 9.921, 24.107], [7.306, 6.088, 23.622], [9.053, 0.787, 25.579], [2.052, 4.933, 21.944], [0.298, 6.309, 21.477], [5.555, 9.925, 24.11], [7.312, 3.558, 23.813], [2.057, 3.228, 25.623], [0.292, 1.153, 21.51], [5.53, 4.978, 21.913], [5.636, 3.727, 20.312], [0.288, 4.951, 19.964], [0.308, 6.089, 23.62], [5.56, 4.675, 24.098], [5.556, 0.79, 25.586], [0.304, 7.332, 25.21], [8.99, 10.184, 21.985], [3.806, 7.333, 25.21], [5.586, 10.185, 21.89], [9.052, 8.476, 25.634], [3.769, 8.018, 20.033], [9.082, 3.668, 20.127], [2.019, 7.467, 21.745], [7.331, 6.351, 21.438], [0.306, 2.085, 25.204], [2.055, 6.033, 25.576], [3.81, 3.557, 23.812], [2.056, 0.786, 25.577], [0.304, 0.838, 23.62], [5.597, 7.464, 21.609], [7.304, 1.091, 21.513], [7.302, 7.332, 25.211], [8.864, 3.156, 18.016], [2.001, 3.677, 20.259], [2.055, 9.92, 24.105], [5.595, 8.97, 20.12], [3.776, 6.457, 21.477], [5.784, 9.045, 18.054], [9.036, 2.241, 21.635], [8.998, 1.501, 14.421], [0.328, 2.48, 19.874], [3.814, 0.838, 23.623], [2.056, 8.476, 25.632], [3.869, 1.121, 21.537], [0.228, 10.272, 20.114], [7.303, 0.838, 23.623], [0.308, 3.558, 23.81], [5.553, 8.479, 25.639], [2.06, 4.672, 24.098], [9.056, 6.035, 25.578], [5.558, 3.232, 25.625], [6.346, 1.281, 12.613], [10.259, 0.826, 17.162], [7.172, 4.29, 16.957], [5.228, 3.809, 18.224], [2.148, 7.238, 14.826], [7.37, 7.771, 19.842], [7.312, 3.607, 14.245], [0.531, 2.988, 16.871], [6.252, 1.874, 16.871], [7.092, 7.92, 16.922], [9.034, 4.92, 21.905], [9.979, 5.581, 11.79], [5.938, 3.516, 12.486], [3.553, 5.312, 17.467], [2.426, 3.24, 18.127], [3.375, 7.23, 17.428], [2.025, 6.012, 12.429], [8.627, 7.82, 15.441], [4.059, 0.092, 19.766], [3.622, 5.21, 19.862], [8.002, 0.903, 17.896], [8.46, 5.97, 17.199], [5.823, 5.9, 16.627], [0.317, 7.751, 19.961], [4.156, 1.655, 17.985], [9.299, 9.2, 18.135], [9.297, 9.876, 14.754], [2.909, 8.891, 16.196], [4.487, 2.618, 14.066], [3.082, 4.76, 14.488], [5.745, 0.754, 15.008], [10.253, 6.394, 15.845], [0.52, 9.07, 16.045]]}, "structure_after_r2SCAN": {"cell_angstrom": [10.5, 10.5, 31.0], "elements": "O O Si O O O O O O Si Si O Si Si Si O O O Si O O O Si O O O Si Si O O Si O O O Si O Si O O Si O O O O O Si O Si O Si Si O O Si Si Si O O O O O Si O O O O Si Si O O O O Hf O O Hf Hf O O Hf O O O Hf O O O O O O O O O Hf O O O Hf Hf O O Hf O Hf O O Hf O Hf O Hf O O O Hf O Hf Hf O O O O O Hf Hf O Hf Hf Hf Hf O O O O O O Hf O O O O Hf O O O O Ce O O O O Gd O Ce O Ce Gd Ce O O O O O O Gd O O O Ce O Gd Gd O O Gd Ce O", "tags": "011110111000001011111011111000010110111000100010011000110110111011010101211221211111222112112222112221111222212121111222221121121111112211222222111111111111111111111111111111111", "positions_angstrom": [[4.499, 5.243, 8.186], [1.998, 2.53, 9.854], [3.011, 3.11, 13.983], [4.46, 6.71, 13.138], [4.596, 9.244, 12.23], [5.368, 9.921, 8.015], [7.696, 4.856, 11.078], [9.095, 9.202, 12.573], [9.418, 3.311, 12.465], [0.792, 3.009, 8.836], [7.914, 2.068, 6.562], [8.447, 5.785, 8.695], [2.76, 0.124, 5.821], [0.438, 2.083, 6.051], [7.537, 6.08, 10.039], [2.792, 8.955, 5.408], [7.564, 10.11, 15.772], [0.768, 6.67, 10.23], [2.985, 6.186, 13.627], [8.396, 7.285, 10.795], [2.181, 8.509, 11.576], [0.823, 3.657, 5.667], [5.25, 8.129, 13.241], [5.998, 1.214, 9.998], [6.768, 7.845, 12.77], [8.432, 1.373, 10.847], [1.996, 1.926, 11.38], [3.788, 9.513, 8.209], [1.086, 4.467, 8.117], [6.609, 2.054, 5.557], [2.963, 7.455, 6.239], [6.044, 6.563, 9.748], [4.731, 3.863, 5.931], [2.056, 2.478, 15.075], [4.669, 5.648, 9.75], [4.02, 1.155, 5.403], [0.337, 9.771, 17.243], [9.99, 6.226, 13.343], [5.176, 8.797, 14.706], [8.201, 5.135, 7.238], [9.337, 1.757, 5.808], [6.716, 5.608, 6.669], [0.467, 1.384, 11.603], [8.079, 3.522, 7.266], [2.84, 0.066, 7.441], [6.01, 0.874, 8.431], [4.799, 4.447, 10.786], [5.057, 2.26, 6.089], [9.622, 5.495, 6.468], [9.672, 2.258, 11.229], [7.01, 0.662, 11.147], [3.342, 8.028, 7.716], [1.396, 0.926, 5.361], [5.08, 5.308, 6.656], [3.318, 9.636, 11.332], [7.916, 8.498, 11.809], [7.493, 1.018, 7.752], [2.921, 0.651, 11.711], [1.841, 9.583, 17.888], [1.676, 6.366, 6.256], [3.479, 6.683, 10.131], [8.874, 3.177, 14.083], [10.047, 3.196, 9.91], [4.261, 6.503, 5.858], [3.572, 9.653, 9.769], [9.773, 4.092, 15.064], [0.707, 5.04, 6.605], [2.153, 6.996, 10.962], [0.707, 1.94, 7.633], [2.353, 3.065, 12.458], [5.08, 1.998, 7.702], [7.135, 9.586, 10.878], [9.116, 4.645, 23.674], [5.688, 2.218, 21.448], [3.984, 0.426, 16.029], [3.865, 2.058, 24.779], [7.365, 2.059, 24.781], [3.94, 2.653, 19.79], [5.614, 6.007, 25.154], [1.958, 8.893, 19.914], [2.22, 10.181, 21.468], [7.485, 10.281, 19.492], [9.087, 7.409, 21.34], [9.126, 8.867, 19.907], [0.361, 8.782, 23.398], [9.118, 3.203, 25.203], [3.864, 8.781, 23.395], [2.102, 2.18, 21.316], [7.248, 2.364, 19.484], [3.869, 6.059, 23.196], [1.23, 5.262, 16.589], [7.392, 4.921, 19.506], [7.359, 8.78, 23.396], [9.109, 9.894, 23.681], [7.363, 6.061, 23.196], [9.11, 0.759, 25.153], [2.1, 4.912, 21.55], [0.337, 6.269, 21.088], [5.612, 9.897, 23.684], [7.369, 3.531, 23.387], [2.114, 3.2, 25.197], [0.352, 1.121, 21.103], [5.591, 4.965, 21.503], [5.725, 3.678, 19.962], [0.341, 4.907, 19.583], [0.365, 6.061, 23.194], [5.617, 4.647, 23.672], [5.613, 0.762, 25.16], [0.362, 7.304, 24.784], [9.037, 10.151, 21.572], [3.863, 7.305, 24.784], [5.65, 10.159, 21.497], [9.109, 8.449, 25.208], [3.807, 8.085, 19.761], [9.153, 3.642, 19.77], [2.041, 7.424, 21.379], [7.381, 6.322, 21.026], [0.363, 2.058, 24.778], [2.112, 6.005, 25.15], [3.867, 3.529, 23.386], [2.113, 0.758, 25.151], [0.361, 0.81, 23.194], [5.672, 7.43, 21.192], [7.362, 1.038, 21.12], [7.359, 7.305, 24.785], [8.916, 3.174, 17.674], [2.066, 3.661, 19.904], [2.112, 9.892, 23.679], [5.658, 8.949, 19.737], [3.826, 6.459, 21.096], [5.679, 8.943, 17.682], [9.097, 2.197, 21.219], [8.953, 1.628, 14.434], [0.394, 2.449, 19.458], [3.871, 0.81, 23.196], [2.113, 8.448, 25.206], [3.944, 1.116, 21.15], [0.254, 10.232, 19.719], [7.36, 0.811, 23.197], [0.365, 3.53, 23.384], [5.61, 8.452, 25.213], [2.117, 4.644, 23.672], [9.113, 6.007, 25.152], [5.616, 3.205, 25.199], [6.481, 1.253, 12.535], [10.358, 0.78, 16.842], [7.192, 4.354, 16.724], [5.276, 3.821, 17.891], [2.298, 7.202, 14.632], [7.42, 7.732, 19.412], [7.353, 3.769, 14.145], [0.56, 2.999, 16.66], [6.283, 1.846, 16.602], [7.15, 7.926, 16.619], [9.089, 4.89, 21.496], [10.035, 5.551, 11.584], [5.988, 3.539, 12.357], [3.54, 5.29, 17.14], [2.509, 3.228, 17.817], [3.33, 7.188, 17.31], [2.089, 5.978, 12.264], [8.771, 7.849, 15.141], [4.273, 0.172, 19.358], [3.62, 5.234, 19.491], [8.094, 0.938, 17.607], [8.515, 6.021, 16.91], [5.85, 5.955, 16.362], [0.351, 7.698, 19.584], [4.256, 1.668, 17.665], [9.403, 9.123, 17.78], [9.435, 9.958, 14.566], [3.073, 8.851, 16.013], [4.552, 2.598, 13.877], [3.192, 4.736, 14.327], [5.826, 0.673, 14.768], [10.342, 6.457, 15.63], [0.669, 9.023, 15.785]]}, "run_times": ["melt and quench of 2 cells with the learned potential PET-MAD, 64 runs (177 atoms): 2,506 to 5,642 s each on 4 vCPUs (AMD EPYC, Intel Xeon).", "r²SCAN relaxation in VASP, 128 runs (177 atoms): 2,319 to 20,330 s each on 16 vCPUs (AMD EPYC, Intel Xeon).", "HSE06 single point in VASP, 4 runs (177 atoms): 1,984 to 5,320 s each on 16 vCPUs (AMD EPYC)."]}